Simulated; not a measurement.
{"formula": "C24H34Cl2N4NiO4P2S4", "space_group": "P-1", "property": "orbital make-up of the electronic states", "method": {"name": "r²SCAN+rVV10, with Löwdin's projections of the states", "program": "our DFT code", "known_error": "In our tests on 61 crystals, our DFT code and VASP agreed within 0.05 eV on a centre and 1 point on a share nine times in ten, but another choice of orbitals often changes a share by 10 to 60% of itself, and typically moves a centre by 0.1 eV, or by 0.3 for an early metal's d and 0.7 for a metal's p."}, "notes": ["Our DFT code projects the states on free atoms' orbitals, made orthogonal by Löwdin's method, and our own script averages over energy, so counts and shares are approximate.", "A shell's centre is the mean energy of the middle 80% of its filled states, over all its element's atoms, and its marks are the means around their 10% and 90% points. Its count includes its share of the bonds, so a formally empty shell has one too.", "Energies are from the valence-band top, and states are counted down to −12 eV. A shell may have gaps between its marks, so its centre is a mean and needn't be a level. Weight in a distant band can pull a mark far out, and the centre too.", "The shares of the highest filled and the lowest empty state are means over any states that are degenerate with them. Those within 0.3 eV can differ, since a flatter band nearby can outweigh that state.", "The rest of the states lies in shells that aren't named, such as most elements' outer s, or in no orbital, as between the atoms. Most metals' empty p shells aren't projected on, so their neighbours' counts and shares take in part of that weight."], "caution": "Some of these results are doubtful; see the notes after them.", "values": {"filled_shells": {"N 2p": {"electrons_per_atom": 3.7, "centre_eV": -5.97, "lower_mark_eV": -10.7, "upper_mark_eV": -2.0}, "H 1s": {"electrons_per_atom": 0.7, "centre_eV": -6.25, "lower_mark_eV": -10.7, "upper_mark_eV": -3.5}, "Ni 3d": {"electrons_per_atom": 8.7, "centre_eV": -0.9, "lower_mark_eV": -3.6, "upper_mark_eV": 0.0}, "C 2p": {"electrons_per_atom": 2.8, "centre_eV": -5.92, "lower_mark_eV": -9.7, "upper_mark_eV": -2.6}, "P 3p": {"electrons_per_atom": 1.3, "centre_eV": -6.84, "lower_mark_eV": -10.3, "upper_mark_eV": -2.4}, "O 2p": {"electrons_per_atom": 4.4, "centre_eV": -5.48, "lower_mark_eV": -9.4, "upper_mark_eV": -2.9}, "S 3p": {"electrons_per_atom": 4.5, "centre_eV": -2.59, "lower_mark_eV": -5.9, "upper_mark_eV": -1.4}, "Cl 3p": {"electrons_per_atom": 5.1, "centre_eV": -4.2, "lower_mark_eV": -7.4, "upper_mark_eV": -2.4}}, "shares_within_0.3_eV_of_the_valence_band_top_percent": {"Ni 3d": 80, "S 3p": 8, "N 2p": 6, "C 2p": 2, "the rest": 3}, "shares_within_0.3_eV_of_the_conduction_band_bottom_percent": {"Ni 3d": 50, "S 3p": 28, "N 2p": 9, "P 3p": 1, "C 2p": 1, "the rest": 10}, "shares_of_the_highest_filled_state_percent": {"Ni 3d": 74, "S 3p": 19, "N 2p": 4, "C 2p": 1, "the rest": 2}, "shares_of_the_lowest_empty_state_percent": {"Ni 3d": 49, "S 3p": 28, "N 2p": 9, "P 3p": 2, "C 2p": 2, "the rest": 10}}, "structure": {"cell": {"a": 7.744, "b": 10.01, "c": 11.703, "alpha": 112.99, "beta": 98.85, "gamma": 98.2}, "sites": [["N", "2i", 0.1418, 0.0213, 0.8874], ["N", "2i", 0.3658, 0.8881, 0.8213], ["H", "2i", 0.0627, 0.9986, 0.396], ["H", "2i", 0.0438, 0.3554, 0.3458], ["H", "2i", 0.1152, 0.4469, 0.9139], ["H", "2i", 0.1707, 0.5303, 0.1498], ["H", "2i", 0.1759, 0.7832, 0.4085], ["H", "2i", 0.2242, 0.0248, 0.3091], ["H", "2i", 0.1999, 0.276, 0.1693], ["H", "2i", 0.293, 0.6661, 0.1129], ["H", "2i", 0.3386, 0.8082, 0.3223], ["H", "2i", 0.3505, 0.9451, 0.4768], ["H", "2i", 0.3488, 0.4659, 0.9222], ["H", "2i", 0.3457, 0.7348, 0.5761], ["H", "2i", 0.4041, 0.5472, 0.16], ["H", "2i", 0.3787, 0.6823, 0.8204], ["H", "2i", 0.3989, 0.9534, 0.7755], ["H", "2i", 0.4302, 0.1759, 0.0848], ["H", "2i", 0.4974, 0.3433, 0.6], ["Ni", "1a", 0, 0, 0], ["C", "2i", 0.145, 0.9433, 0.3321], ["C", "2i", 0.1774, 0.3357, 0.3622], ["C", "2i", 0.242, 0.4448, 0.9683], ["C", "2i", 0.2596, 0.8645, 0.3879], ["C", "2i", 0.2388, 0.9193, 0.8846], ["C", "2i", 0.2629, 0.3542, 0.4823], ["C", "2i", 0.2661, 0.2913, 0.2636], ["C", "2i", 0.2794, 0.5532, 0.1061], ["C", "2i", 0.4333, 0.3279, 0.5054], ["C", "2i", 0.4378, 0.2652, 0.2841], ["C", "2i", 0.47, 0.7795, 0.8249], ["C", "2i", 0.4798, 0.7161, 0.5943], ["P", "2i", 0.1669, 0.1522, 0.8353], ["O", "2i", 0.028, 0.8323, 0.2126], ["O", "2i", 0.2306, 0.2974, 0.9652], ["S", "2i", 0.1723, 0.8369, 0.98], ["S", "2i", 0.3181, 0.1303, 0.7144], ["Cl", "2i", 0.1544, 0.4135, 0.6071]], "relaxed_in": "r²SCAN+rVV10", "starting_structure": "a measured one from the Crystallography Open Database"}, "ground_state": {"method": "r²SCAN+rVV10", "program": "our DFT code", "energy_above_hull_meV_per_atom": 208, "magnetic_order": "none"}, "notes_on_the_results": {"notes": ["What a shell has below the lowest energy that is counted, as in the 2s bands of N, O and F, is left out, so its count can be short. That limit may run through a band here, so the marks and centres of N 2p, H 1s and P 3p may depend on it.", "The remaining notes are on the crystal's structure and ground state.", "In our tests on crystals of molecules, so narrow a gap in r²SCAN+rVV10 was typically 40 to 50% narrower than HSE06's."]}, "run_times": {"this_property": ["Our DFT code, r²SCAN+rVV10 single point with density of states (75 atoms, 36 k-points, 336-point k-mesh for the density of states): 4.5 min on 16 vCPUs (AMD EPYC)."]}}